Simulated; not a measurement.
{"formula": "BaHo2ZnO5", "space_group": "Pnma", "property": "electric field gradients and quadrupole couplings", "method": {"name": "r²SCAN", "program": "our DFT code", "known_error": "In our tests on 74 crystals, 83 quadrupole couplings of various elements lay typically 10% from the measured ones, and within 25% four times in five, though small ones can be far off."}, "notes": ["The gradients are for atoms at rest. Vzz is the tensor's principal value of largest size. A coupling is the size of eQVzz/h, for the isotope's tabulated quadrupole moment Q (Stone, IAEA, INDC(NDS)-0833, 2021). A site's number counts its element's sites in the structure's order.", "Any hyperfine field from the 4f moments of Ho is left out.", "The remaining notes are on the crystal's structure and ground state.", "Ho is calculated as trivalent, with its 4f electrons held in the core, so their moment and levels are left out. Its PAW file is pslibrary's, regenerated with an added f projector that was set by agreement with VASP.", "The gap in r²SCAN is usually too narrow, but the 4f levels that are left out, above all Pr's and Tb's, can really lie inside a wide gap, and make the real one narrower still."], "structure": {"cell": {"a": 12.267, "b": 5.682, "c": 7.028}, "sites": [["Ba", "4c", 0.1005, 0.25, 0.0775], ["Ho", "4c", 0.2079, 0.25, 0.6205], ["Ho", "4c", 0.4255, 0.25, 0.9006], ["Zn", "4c", 0.3492, 0.25, 0.309], ["O", "4c", 0.3988, 0.25, 0.5758], ["O", "8d", 0.0658, 0.5021, 0.6651], ["O", "8d", 0.2247, 0.0008, 0.3594]], "relaxed_in": "r²SCAN", "starting_structure": "a measured one from the Crystallography Open Database"}, "values": {"sites": {"Ba": {"Vzz_1e21_V_per_m2": 11.4, "asymmetry": 0.11, "isotope": "137Ba", "quadrupole_coupling_size_MHz": 65.2, "highest_NQR_line_MHz": 32.7}, "Ho1": {"Vzz_1e21_V_per_m2": null}, "Ho2": {"Vzz_1e21_V_per_m2": null}, "Zn": {"Vzz_1e21_V_per_m2": 4.67, "asymmetry": 0.11, "Vzz_axis": "at 31° to its shortest bond (to O)", "isotope": "67Zn", "quadrupole_coupling_size_MHz": 13.8, "highest_NQR_line_MHz": 4.12}, "O1": {"Vzz_1e21_V_per_m2": 3.77, "asymmetry": 0.05, "isotope": "17O", "quadrupole_coupling_size_MHz": 2.33, "highest_NQR_line_MHz": 0.699}, "O2": {"Vzz_1e21_V_per_m2": 2.77, "asymmetry": 0.5, "isotope": "17O", "quadrupole_coupling_size_MHz": 1.71, "highest_NQR_line_MHz": 0.492}, "O3": {"Vzz_1e21_V_per_m2": 2.15, "asymmetry": 0.68, "isotope": "17O", "quadrupole_coupling_size_MHz": 1.33, "highest_NQR_line_MHz": 0.372}}}, "ground_state": {"method": "r²SCAN", "program": "our DFT code", "energy_above_hull_meV_per_atom": 0, "magnetic_order_without_4f_moments": "none"}, "notes_on_the_results": {"notes": ["In 10²¹ V/m², Vzz comes out as +6.02 (asymmetry 0.45) at Ho1 and −2.25 (asymmetry 0.32) at Ho2. That isn't given as a value, since the 4f electrons are frozen as a round shell, which leaves out their own gradient.", "Among the atoms of Zn, Vzz lies along 2 different directions."]}, "run_times": {"this_property": ["Our DFT code, r²SCAN single point with electric field gradients (36 atoms, 80 k-points): 20 s on 16 vCPUs (AMD EPYC)."]}}